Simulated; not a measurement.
{"formula": "YNi2", "space_group": "Fd-3m", "property": "surface energy and work function", "of": {"face": "(1 1 1)", "termination": "half a plane of Ni, with Y at 0.51 Å beneath it as cut"}, "method": {"name": "r²SCAN on a slab", "program": "dft", "known_error": "In our r²SCAN tests, work functions were 0.2 eV too low on average and up to 0.7 (37 faces of 16 crystals), and five elements' mean surface energies within 21% of measurement; compounds' are untested."}, "notes": ["The slab has no spin, so any moment that Ni would take up at the face is left out.", "The surface stress is rough: in our test on one face of a metal, it went from 0.8 to 1.9 N/m with the mesh and the thickness.", "The cut leaves half of one plane on each side, and a face that ends in a whole plane can have very different values.", "The cut breaks 41.0 Y–Ni (2.95 Å), 13.7 Ni–Ni (2.52 Å) and 13.7 Y–Y (3.08 Å) bonds per nm², for the two new faces together.", "The slab is bare and stoichiometric. A learned potential (PET-OMat) chose its cut and starting positions, from which r²SCAN relaxed it. A reconstruction may have been missed, and no other thickness was tried."], "caution": "Some of these results are doubtful; see the notes after them.", "structure": {"origin_choice": 2, "cell": {"a": 7.122}, "sites": [["Y", "8a", 0.125, 0.125, 0.125], ["Ni", "16d", 0.5, 0.5, 0.5]], "relaxed_in": "r²SCAN", "starting_structure": "a calculated one from the Materials Project", "slab": {"atoms": 48, "thickness_A": 16.4, "surface_cell": {"a": 5.04, "b": 8.72, "gamma": 90.0}}}, "values": {"surface_energy_J_per_m2": 1.68, "work_function_eV": 3.19, "tensile_surface_stress_averaged_over_directions_N_per_m": 3.2, "outer_atoms_move_out_from_slab_middle_A": {"Ni": -0.27}}, "ground_state": {"method": "r²SCAN", "program": "dft", "energy_above_hull_meV_per_atom": 5, "magnetic_order": "none"}, "notes_on_the_results": {"notes": ["Another cut of this face gives 1.71 J/m², as the mean of its two sides.", "Another cut of this face, which the learned potential puts about as low or lower, wasn't calculated to the end or failed a check."]}, "run_times": {"this_property": ["The learned potential PET-OMat, first guess at the structure, which DFT may not use (6 atoms): 9 s on 4 vCPUs (AMD EPYC).", "The learned potential PET-OMat, screening and relaxations of candidate slabs, 3 runs (at most 112 atoms): from 76 s (1 face) to 3.4 min (7 faces) on 16 vCPUs (AMD EPYC), summing to 6.6 min.", "r²SCAN relaxation in a fixed cell, 6 runs (cell with vacuum): from 25 s (24 atoms, 64 k-points, 4 steps) to 3.5 min (48 atoms, 40 k-points, 6 steps) on 16 vCPUs (AMD EPYC), summing to 11 min.", "r²SCAN single point, 9 runs: from 29 s (12 atoms, 1,216 k-points) to 2.7 min (48 atoms, 77 k-points, cell with vacuum) on 16 vCPUs (AMD EPYC), summing to 13 min.", "r²SCAN single point, 2 runs (6 atoms): 52 s (1,936 k-points) and 2.4 min (3,751 k-points) on 4 vCPUs (AMD EPYC).", "Together these used 8.3 vCPU-hours.", "These runs were for 6 cuts of its faces together."]}}